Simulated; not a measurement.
{"material": "amorphous Ta₈₂Zr₁₀Si₈ oxide", "nominal_atomic_percent": {"O": 70.67, "Si": 2.35, "Ta": 24.05, "Zr": 2.93}, "how_its_cells_were_made": "The learned potential PET-MAD-S 1.6 cooled 6 melts of about 100 atoms (starting temperature 4200 to 4500 K) at 92 to 99 K/ps, with its pressure corrected to DFT's, to 45% of their starting temperature, and then to 300 K in a few ps. VASP, in r²SCAN+rVV10 without spin, then relaxed each glass's atoms and volume at 0 K. Springs kept the hot anions from pairing. So fast a quench leaves more disorder than a real glass has, and the composition may really crystallise or unmix.", "cell": "Number 5 of 6. One cell's values scatter about the glass's.", "atoms_in_the_cell": {"O": 70, "Si": 2, "Ta": 24, "Zr": 3}, "structure": {"method": "A learned potential's quench, last relaxed in r²SCAN+rVV10 by our DFT code.", "cubic_cell_side_angstrom": 11.19, "positions_angstrom": {"O": [[0.76, 7.75, 0.22], [8.35, 4.26, 5.95], [4.45, 9.12, 7.13], [3.82, 1.5, 4.31], [0.75, 0.75, 8.45], [4.76, 2.58, 6.94], [1.35, 9.08, 2.86], [9.33, 8.42, 10.22], [11.18, 9.3, 7.97], [4.29, 4.53, 2.14], [11.1, 3.79, 9.3], [0.69, 10.17, 10.32], [1.25, 8.56, 5.42], [8.28, 6.24, 2.35], [10.73, 2.85, 6.85], [9.41, 0.08, 8.05], [2.65, 4.23, 4.46], [0.45, 3.13, 4.16], [6.66, 8.27, 1.55], [10.27, 9.85, 3.9], [5.26, 6.31, 0.01], [2.19, 2.36, 9.58], [0.61, 5.82, 5.48], [9.79, 4.84, 0.34], [3.41, 11.11, 10.49], [4.11, 10.8, 2.07], [6.14, 1.45, 1.72], [7.73, 3.42, 2.37], [0.18, 6.26, 2.44], [8.48, 0.18, 2.66], [2.44, 6.25, 3.15], [9.03, 1.84, 4.53], [6.0, 1.29, 10.12], [4.74, 3.86, 10.3], [5.87, 10.07, 0.24], [4.67, 9.01, 4.4], [6.94, 7.48, 7.57], [2.07, 2.25, 6.5], [9.14, 9.13, 1.58], [7.85, 9.01, 3.86], [9.11, 5.4, 8.27], [9.55, 7.23, 6.45], [9.96, 4.74, 3.85], [6.76, 8.08, 10.15], [0.51, 6.95, 8.88], [6.53, 4.79, 7.73], [1.74, 3.71, 1.86], [4.98, 4.37, 5.18], [8.67, 2.53, 9.71], [7.33, 1.93, 7.35], [2.11, 4.56, 7.83], [7.3, 6.49, 5.02], [3.77, 6.8, 5.26], [8.29, 10.92, 10.74], [0.96, 1.21, 0.68], [0.13, 11.05, 6.07], [2.51, 5.34, 10.81], [6.59, 2.58, 4.68], [1.05, 0.66, 3.39], [6.2, 0.16, 4.04], [3.38, 7.94, 1.3], [4.58, 6.34, 8.63], [2.4, 7.52, 7.34], [7.5, 4.97, 10.31], [6.59, 10.27, 8.46], [5.4, 6.67, 3.08], [4.29, 8.57, 9.87], [2.78, 10.4, 5.02], [10.21, 2.78, 1.96], [3.66, 2.1, 0.71]], "Si": [[8.94, 9.87, 3.01], [10.9, 10.93, 7.64]], "Ta": [[9.27, 4.25, 9.78], [4.18, 5.52, 3.92], [9.14, 4.54, 2.09], [4.43, 10.83, 3.84], [3.4, 3.96, 0.64], [5.03, 0.68, 0.35], [7.29, 1.58, 3.23], [3.51, 2.82, 5.53], [5.75, 8.68, 8.5], [5.78, 5.22, 9.67], [3.31, 8.54, 5.79], [0.69, 2.19, 2.29], [1.58, 7.57, 1.91], [1.74, 0.61, 10.28], [0.81, 10.32, 4.45], [7.86, 9.25, 0.12], [5.01, 8.14, 0.38], [11.11, 8.51, 9.89], [1.11, 2.95, 8.11], [0.9, 5.08, 3.83], [6.49, 3.26, 6.47], [8.06, 6.17, 6.81], [9.87, 3.24, 5.25], [7.15, 7.33, 3.33]], "Zr": [[0.34, 7.42, 6.81], [7.76, 0.79, 9.03], [2.6, 6.14, 8.9]]}}, "density": {"method": "The volume that VASP's r²SCAN+rVV10 gave after the learned potential's quench.", "known_error": "It was 4% from the measured density (root mean square) in 45 oxide glasses and dense films.", "g_per_cm3": 6.86}, "thermal_conductivity": {"method": "Calculated by the harmonic theory of Allen and Feldman, in r²SCAN+rVV10 without spin, by our plane-wave PAW DFT code. That relaxed the cell's atoms again at its volume, to 0.003 eV/Å, and found its force constants by perturbation theory, at 500 eV and Γ. They were interpolated to 4×4×4 wavevectors, with the long-ranged forces of the Born charges. A mode's diffusivity sums its couplings to the others by the heat flux, and we gave that sum's delta function a Gaussian's standard deviation of 1.1 meV, which is four spacings of the lower half of the modes. The modes have Bose–Einstein statistics, and the structure is frozen at every temperature. Anharmonicity, the long free paths of sound waves, any electrons' heat and a film's interfaces are left out.", "known_error": "It usually reads low, and it failed its check on films. For about 55 bulk oxide glasses at room temperature, it gave a median 0.8 of the measured value, and 0.65 to 1.1 for eight in ten. About a quarter of those were measured as diffusivities, which we multiplied by our own heat capacities. For 19 oxide and nitride films the median was 0.8 too, but that range was 0.5 to 1.6, and it predicted the changes between one laboratory's films no better than assuming none. In–Zn and In–Ga–Zn oxides read 0.45 to 0.75, and no oxide of Hf or Zr could be checked. Other temperatures are nearly unchecked, and the cold values can be much lower still, as Si₃N₄'s was at 100 K.", "at_300_k_w_per_m_k": 0.67, "along_x_y_and_z_at_300_k_w_per_m_k": [0.667, 0.642, 0.7], "by_temperature_w_per_m_k": {"100 K": 0.366, "150 K": 0.484, "200 K": 0.565, "250 K": 0.625, "300 K": 0.67, "400 K": 0.73, "500 K": 0.767, "600 K": 0.791}}, "dielectric_response": {"method": "Perturbation theory in r²SCAN+rVV10 by our DFT code, on a shifted 2×2×2 mesh, with the ions' part from the harmonic modes at Γ. One soft mode can dominate that part in a cell.", "known_error": "These weren't themselves checked against measurements. In 356 oxide cells both constants were a median 2% above those of a method in VASP, whose static constant erred by about 25% against measured oxides. That one was 1.6 to 1.8 times too high for five of nine films with much La or Zr, and only 0.4 to 0.6 of the four highest measured constants, those of Nb₂O₅, SrTa₂O₆, LaLuO₃ and a bismuth borate.", "electronic_dielectric_constant": 4.1, "static_dielectric_constant": 16.4, "mean_born_charges_e": {"O": -2.47, "Si": 4.13, "Ta": 6.11, "Zr": 5.85}}, "run_times": ["r²SCAN+rVV10 relaxation, perturbation theory with a field and Allen–Feldman sums in our DFT code (99 atoms): 416 s on 16 vCPUs (AMD EPYC)."]}